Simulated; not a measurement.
{"formula": "Na2Au2UTe4", "space_group": "C2/m", "property": "band gap", "method": {"name": "HSE06, without phonons or spin–orbit coupling", "program": "dft", "known_error": "We have no test on such magnets, and in our tests on four magnetic dioxides of actinides HSE06 missed the measured gap by 0.3 eV on average."}, "notes": ["Whether the gap is direct is judged in the zone of the magnetic cell, which is twice as large as the crystal's primitive cell and folds its bands.", "Spin–orbit coupling, which is left out, splits the 5f bands of uranium, and may change this gap markedly.", "HSE06 with spin–orbit coupling isn't set up here for magnets.", "The remaining notes are on the crystal's structure and ground state.", "A partly filled 5f shell has several states in r²SCAN, and a calculation can end in one that is up to 0.1 eV per atom above the lowest, with another gap and another ranking of the magnetic orders.", "The ground state's moments on uranium are the spins alone, without the orbital moments that spin–orbit coupling brings. The real moments on uranium, and their order, may be quite different, or they may vanish.", "Spin–orbit coupling, which is left out, splits the 5f bands of uranium, and may change the band gap markedly.", "r²SCAN+rVV10 can choose the wrong magnetic order, or give one to a crystal that really has none."], "structure": {"cell": {"a": 15.673, "b": 4.345, "c": 8.185, "beta": 116.12}, "sites": [["Na", "4i", 0.1247, 0, 0.6098], ["Au", "4i", 0.3175, 0, 0.0041], ["U", "2a", 0, 0, 0], ["Te", "4i", 0.2142, 0, 0.2358], ["Te", "4i", 0.4975, 0, 0.7305]], "relaxed_in": "r²SCAN+rVV10", "starting_structure": "a calculated one from the Alexandria database"}, "values": {"band_gap_eV": 0.84, "gap_type": "direct", "least_direct_gap_eV": 0.84, "band_gap_with_spin_orbit_eV": null}, "ground_state": {"method": "r²SCAN+rVV10", "program": "dft", "energy_above_hull_meV_per_atom": 42, "band_gap_eV": 0.25, "magnetic_order": "antiferromagnetic"}, "notes_on_the_results": {"notes": ["The remaining notes are on the crystal's structure and ground state.", "Against the structure on which the magnetic orders were first compared, the lowest one's relaxation shifts atoms by up to 0.05 Å."]}, "run_times": {"this_property": ["HSE06 single point with band energies, 3 runs (18 atoms, 24 k-points, bands at 5 k-points, spin-polarised): 11 to 24 min each on 32 vCPUs (Intel Xeon), summing to 50 min.", "PBEsol+U single point, 2 runs (18 atoms, 12 k-points, spin-polarised): 50 s to 1.7 min each on 4 vCPUs (Intel Xeon).", "PBEsol+U search for the lowest filling of the orbitals (18 atoms, 12 k-points, spin-polarised, light settings): 7.3 min on 4 vCPUs (Intel Xeon).", "Together these used 28 vCPU-hours."]}}